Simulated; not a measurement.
{"material": "amorphous SiO₂/largely crystalline HfO₂ with an oxide layer of 50% Pa and 50% Ti, at 3.6×10¹⁴ cations/cm²", "family": "thinner and thicker dipole layers between amorphous silica and largely crystalline hafnia", "design": {"dopant": "Pa", "codopant": "Ti", "share": 50, "cations": 4}, "added_cations_1e14_per_cm2": {"Pa": 1.81, "Ti": 1.81}, "method": "Learned potentials made this structure. NEP89 quenched the two films, and PET-MAD relaxed them, and then, with every mass set to 25 u, melted the middle of the stack at 5000 K, held it at 3200 K for 4.5 ps, cooled it to 1400 K in 9 ps and then to 100 K, and relaxed it. r²SCAN at 500 eV (PAW, Γ point, dipole correction) then relaxed it for up to 12 steps, towards 0.12 eV/Å. Atoms tagged 0 stayed where the potentials put them, and those tagged 2 moved as one body. The undoped stacks' and crystalline oxides' values were calculated beforehand in the DFT code, with the same PAW files. A threshold shift is the vacuum step of a blank, which is the same stack with a layer of HfO₂, less this stack's. The blank's layer has as many cations as this one. What HSE06 adds to the blank is taken from a blank with eight. No cell was tested for whether bonds still join the silica to the hafnia.", "check_against_measurements": "At this dose the method failed its check. With La, Al and Y, mean shifts from the blank were 0.165 V off, where predicting no shift gives 0.166, though the three came out in the measured order. From the stack with no layer, which wasn't the check's zero, they were 0.05 V off. The measured values were interpolated or scaled from other doses, and the other elements and quantities are unchecked at this one. No measured shift was compared for Pa. Measured with Ti alone, in other stacks: about +0.25 V for 1 nm of its oxide (Maeng et al., Applied Physics Letters 96, 082905, 2010).", "limits": "There is no silicon channel, gate metal or fixed charge, and the layer was put at the interface by hand. The potentials have no explicit long-range electrostatics. PET-MAD's energies favour large dipoles more than r²SCAN's do, so it probably exaggerates differences between layers. The slab's free faces can set its gap. The melt's height is fixed by an assumed volume for each oxide, which the added thickness mostly repeats.", "note": "This is one small glass. Its step scatters from glass to glass by 0.6 to 1.2 V, depending on the layer, so only the mean of many is a prediction. A state's shares are as the DFT code divides it among the atoms, and another division would give other shares.", "zero_of_the_shifts": "The blank only adds HfO₂ to HfO₂, which should shift nothing, yet its vacuum step lies 0.21 ± 0.05 V from that of the stack with no layer, for an unknown cause. So the zero of these shifts is unsure by about that much, and those from the blank were mostly more negative than the measured ones. This layer's mean shift is negative from the blank and positive from the stack with no layer, so the calculation doesn't show which way it moves a threshold.", "threshold_shift_of_all_cells_V": {"mean": -0.113, "standard_error": 0.058, "cells": 128, "mean_from_the_stack_with_no_layer": 0.1}, "r2SCAN": {"vacuum_step_hafnia_less_silica_eV": -0.374, "slab_gap_eV": 2.312, "highest_filled_state_shares": {"Si": 0.0, "O": 0.94, "Hf": 0.05, "Pa": 0.01, "Ti": 0.0}, "lowest_empty_state_shares": {"Si": 0.0, "O": 0.12, "Hf": 0.0, "Pa": 0.86, "Ti": 0.02}, "threshold_shift_V": -0.972, "largest_force_left_eV_per_angstrom": 0.081, "dopants": {"Pa": {"effective_coordination_number": 4.42, "oxygen_bond_angstrom": 2.097, "share_of_its_oxygens_on_Si": 0.33, "share_of_its_oxygens_on_Hf": 0.44}, "Ti": {"effective_coordination_number": 4.76, "oxygen_bond_angstrom": 1.898, "share_of_its_oxygens_on_Si": 0.18, "share_of_its_oxygens_on_Hf": 0.82}}, "Si_O_Si_bridges": 40, "oxygens_on_one_Si": 16, "O_O_bonds": 0}, "structure_from_the_learned_potentials": {"cell_angstrom": [10.5, 10.5, 28.0], "elements": "Si O Si O O Si Si O Si O O O O Si O Si O O O O Si O Si O O Si Si Si O O O O Si O O Si O O O Si O O O Si O Si O O O O O O O Si Si O O O O O O O Si Si Si O Si O O Si O O Hf Hf Hf Hf Hf O O O Hf Hf O Hf Hf O O O O O O Hf O O O O O O Hf Hf O Hf O O O O O O Hf O O O Hf O Hf O Hf Hf O O O O O Hf O Hf O O O O O Hf Hf O Hf Hf O O O O O O O O Pa O Ti O O O Ti O O O Pa O O", "tags": "1111001010010000000001011110000101010010101000101011001100011111111100112221222221112211211212121111121211121212221211212212121212211221211121221111111111111", "positions_angstrom": [[7.889, 5.16, 8.908], [2.815, 3.948, 12.626], [9.947, 8.913, 13.725], [0.66, 9.938, 14.085], [0.617, 8.298, 5.858], [5.634, 7.336, 8.538], [1.734, 4.291, 13.799], [6.863, 6.361, 8.988], [2.775, 0.854, 16.841], [8.092, 10.269, 7.934], [0.619, 5.64, 5.993], [4.839, 7.757, 9.888], [3.835, 1.949, 5.367], [0.667, 4.243, 6.823], [4.625, 6.351, 7.712], [8.202, 0.136, 6.339], [4.425, 3.103, 7.609], [7.179, 9.641, 5.527], [0.771, 4.534, 8.422], [8.822, 2.155, 8.568], [4.677, 1.736, 8.447], [4.153, 6.119, 16.708], [8.435, 2.931, 7.201], [2.267, 8.624, 9.821], [4.96, 3.74, 14.314], [3.859, 8.031, 13.685], [3.221, 0.868, 10.713], [1.352, 7.004, 6.453], [7.817, 1.752, 6.216], [5.42, 7.312, 5.366], [9.778, 3.491, 6.501], [0.596, 6.224, 10.599], [3.579, 0.453, 6.01], [8.65, 3.45, 12.749], [2.006, 3.444, 6.391], [3.666, 8.573, 10.645], [9.753, 10.49, 5.859], [1.272, 7.04, 8.087], [3.282, 8.135, 12.145], [5.799, 8.831, 5.932], [4.215, 10.107, 10.656], [2.869, 7.014, 5.905], [1.855, 0.661, 9.898], [7.788, 0.97, 8.982], [6.238, 1.427, 8.771], [0.658, 9.84, 6.355], [7.893, 4.305, 10.284], [2.009, 0.063, 5.801], [9.278, 5.981, 8.669], [0.725, 9.852, 7.964], [8.165, 0.562, 10.51], [4.538, 6.568, 13.68], [3.978, 0.544, 7.588], [3.627, 3.347, 6.213], [10.458, 6.327, 12.118], [10.31, 9.564, 10.387], [5.976, 8.555, 7.525], [4.214, 4.76, 5.614], [7.401, 4.099, 7.724], [2.836, 8.076, 14.937], [0.14, 7.752, 12.813], [4.048, 2.068, 9.957], [8.001, 4.625, 11.889], [0.37, 5.998, 9.012], [9.43, 0.017, 11.401], [2.401, 4.618, 15.176], [1.144, 9.75, 9.504], [8.875, 5.992, 12.022], [4.566, 9.791, 5.449], [4.319, 6.324, 6.109], [10.466, 1.114, 12.02], [0.651, 5.285, 13.138], [6.889, 4.468, 21.102], [9.477, 2.714, 22.201], [4.226, 9.717, 22.194], [1.33, 1.107, 13.448], [9.479, 9.714, 22.198], [8.33, 0.968, 22.626], [5.48, 6.215, 20.618], [2.758, 6.216, 20.813], [1.643, 4.468, 21.105], [5.49, 2.874, 18.429], [1.922, 2.277, 17.068], [0.245, 2.673, 18.39], [9.476, 6.213, 22.2], [5.52, 4.47, 22.577], [1.555, 6.226, 17.081], [4.089, 0.596, 17.789], [0.27, 7.969, 22.567], [7.206, 2.82, 17.261], [4.234, 8.174, 18.142], [1.643, 7.968, 21.097], [6.53, 0.977, 18.906], [8.328, 4.468, 22.629], [3.107, 0.883, 15.168], [0.269, 4.463, 22.575], [1.297, 0.991, 19.099], [6.94, 7.309, 14.932], [9.189, 3.133, 14.675], [8.158, 7.744, 16.564], [2.942, 1.264, 12.251], [6.892, 7.962, 21.099], [6.585, 7.92, 19.052], [2.756, 2.719, 20.817], [8.689, 1.326, 15.061], [7.156, 9.499, 17.113], [6.7, 4.503, 18.971], [0.231, 2.71, 20.619], [5.598, 9.666, 18.486], [8.01, 6.213, 20.807], [1.861, 9.92, 17.03], [5.477, 2.725, 20.618], [6.893, 0.967, 21.099], [2.756, 9.718, 20.806], [2.894, 4.377, 17.144], [5.519, 0.969, 22.566], [0.343, 9.76, 18.506], [5.332, 6.254, 18.49], [8.33, 7.96, 22.626], [1.433, 4.34, 18.795], [8.005, 2.719, 20.812], [3.079, 7.971, 22.624], [9.388, 4.456, 18.862], [4.226, 2.719, 22.203], [0.765, 2.928, 14.109], [1.64, 0.967, 21.099], [7.791, 4.44, 15.26], [3.079, 0.966, 22.625], [9.522, 0.768, 17.932], [0.228, 9.718, 20.613], [5.52, 7.968, 22.57], [0.09, 6.268, 18.436], [7.808, 0.951, 16.796], [3.079, 4.47, 22.634], [4.228, 6.218, 22.203], [2.706, 7.811, 16.892], [5.479, 9.713, 20.61], [4.852, 9.306, 13.897], [6.457, 4.845, 12.396], [4.163, 4.59, 18.828], [0.235, 6.212, 20.62], [9.282, 6.022, 16.898], [0.27, 0.962, 22.573], [8.002, 9.714, 20.817], [4.818, 3.332, 12.373], [1.469, 7.986, 18.933], [8.202, 4.506, 17.471], [4.443, 3.168, 16.811], [5.538, 1.536, 12.929], [8.911, 9.642, 12.666], [4.892, 0.542, 14.417], [9.567, 8.189, 18.109], [9.754, 3.318, 16.688], [6.831, 6.066, 17.124], [5.945, 5.588, 14.915], [9.318, 8.46, 15.123], [6.02, 0.786, 15.661]]}, "structure_after_r2SCAN": {"cell_angstrom": [10.5, 10.5, 28.0], "elements": "Si O Si O O Si Si O Si O O O O Si O Si O O O O Si O Si O O Si Si Si O O O O Si O O Si O O O Si O O O Si O Si O O O O O O O Si Si O O O O O O O Si Si Si O Si O O Si O O Hf Hf Hf Hf Hf O O O Hf Hf O Hf Hf O O O O O O Hf O O O O O O Hf Hf O Hf O O O O O O Hf O O O Hf O Hf O Hf Hf O O O O O Hf O Hf O O O O O Hf Hf O Hf Hf O O O O O O O O Pa O Ti O O O Ti O O O Pa O O", "tags": "1111001010010000000001011110000101010010101000101011001100011111111100112221222221112211211212121111121211121212221211212212121212211221211121221111111111111", "positions_angstrom": [[7.905, 5.181, 8.866], [2.756, 4.053, 12.37], [9.946, 8.968, 13.693], [0.684, 9.964, 14.035], [0.617, 8.298, 5.858], [5.634, 7.336, 8.538], [1.74, 4.342, 13.616], [6.863, 6.361, 8.988], [2.806, 0.926, 16.62], [8.092, 10.269, 7.934], [0.619, 5.64, 5.993], [4.835, 7.753, 9.879], [3.835, 1.949, 5.367], [0.667, 4.243, 6.823], [4.625, 6.351, 7.712], [8.202, 0.136, 6.339], [4.425, 3.103, 7.609], [7.179, 9.641, 5.527], [0.771, 4.534, 8.422], [8.822, 2.155, 8.568], [4.677, 1.736, 8.447], [4.168, 6.216, 16.489], [8.435, 2.931, 7.201], [2.271, 8.645, 9.752], [4.88, 3.786, 13.997], [3.929, 8.154, 13.561], [3.217, 0.886, 10.683], [1.352, 7.004, 6.453], [7.817, 1.752, 6.216], [5.42, 7.312, 5.366], [9.778, 3.491, 6.501], [0.591, 6.253, 10.572], [3.579, 0.453, 6.01], [8.723, 3.502, 12.582], [2.006, 3.444, 6.391], [3.66, 8.61, 10.579], [9.753, 10.49, 5.859], [1.272, 7.04, 8.087], [3.242, 8.205, 12.07], [5.799, 8.831, 5.932], [4.218, 10.139, 10.558], [2.869, 7.014, 5.905], [1.847, 0.682, 9.884], [7.788, 0.97, 8.982], [6.238, 1.427, 8.771], [0.658, 9.84, 6.355], [7.904, 4.315, 10.222], [2.009, 0.063, 5.801], [9.284, 6.0, 8.606], [0.725, 9.852, 7.964], [8.158, 0.572, 10.504], [4.647, 6.709, 13.538], [3.978, 0.544, 7.588], [3.627, 3.347, 6.213], [10.421, 6.389, 12.072], [10.302, 9.569, 10.373], [5.976, 8.555, 7.525], [4.214, 4.76, 5.614], [7.401, 4.099, 7.724], [2.92, 8.222, 14.806], [0.126, 7.796, 12.785], [4.023, 2.101, 9.925], [8.017, 4.689, 11.806], [0.367, 6.004, 8.996], [9.437, 0.046, 11.383], [2.461, 4.696, 14.954], [1.134, 9.768, 9.499], [8.839, 6.082, 11.924], [4.566, 9.791, 5.449], [4.319, 6.324, 6.109], [10.497, 1.129, 11.97], [0.568, 5.314, 13.085], [6.937, 4.542, 20.842], [9.525, 2.789, 21.941], [4.274, 9.791, 21.934], [1.364, 1.124, 13.407], [9.527, 9.789, 21.938], [8.378, 1.042, 22.366], [5.528, 6.29, 20.358], [2.806, 6.291, 20.553], [1.691, 4.542, 20.845], [5.539, 2.941, 18.175], [1.992, 2.367, 16.847], [0.285, 2.744, 18.167], [9.524, 6.288, 21.94], [5.568, 4.545, 22.317], [1.567, 6.287, 16.843], [4.147, 0.69, 17.532], [0.318, 8.044, 22.307], [7.269, 2.865, 17.037], [4.254, 8.234, 17.983], [1.691, 8.042, 20.837], [6.57, 1.043, 18.648], [8.376, 4.542, 22.369], [3.124, 0.967, 14.954], [0.317, 4.537, 22.315], [1.336, 1.059, 18.838], [6.986, 7.31, 14.759], [9.247, 3.224, 14.501], [8.084, 7.798, 16.46], [2.973, 1.287, 12.216], [6.94, 8.037, 20.839], [6.668, 7.981, 18.743], [2.804, 2.794, 20.557], [8.789, 1.406, 14.859], [7.095, 9.609, 16.83], [6.74, 4.564, 18.729], [0.279, 2.784, 20.359], [5.61, 9.749, 18.251], [8.058, 6.288, 20.547], [1.901, 10.006, 16.813], [5.525, 2.8, 20.358], [6.941, 1.042, 20.839], [2.804, 9.793, 20.546], [2.923, 4.456, 16.924], [5.567, 1.043, 22.306], [0.351, 9.844, 18.256], [5.34, 6.321, 18.273], [8.378, 8.035, 22.366], [1.471, 4.413, 18.556], [8.053, 2.794, 20.552], [3.127, 8.046, 22.364], [9.42, 4.516, 18.653], [4.274, 2.793, 21.943], [0.82, 2.972, 13.962], [1.688, 1.042, 20.839], [7.8, 4.49, 15.055], [3.127, 1.04, 22.365], [9.554, 0.852, 17.673], [0.276, 9.793, 20.353], [5.568, 8.042, 22.31], [0.108, 6.344, 18.203], [7.833, 1.005, 16.546], [3.127, 4.545, 22.374], [4.276, 6.292, 21.943], [2.725, 7.88, 16.74], [5.527, 9.788, 20.35], [4.893, 9.464, 13.665], [6.478, 4.91, 12.316], [4.185, 4.652, 18.607], [0.283, 6.287, 20.36], [9.266, 6.1, 16.706], [0.318, 1.037, 22.313], [8.05, 9.789, 20.557], [4.778, 3.48, 12.091], [1.504, 8.066, 18.66], [8.239, 4.564, 17.257], [4.549, 3.333, 16.538], [5.531, 1.693, 12.579], [8.904, 9.685, 12.645], [4.906, 0.724, 14.117], [9.571, 8.253, 17.94], [9.827, 3.428, 16.474], [6.803, 6.071, 16.891], [5.946, 5.614, 14.778], [9.307, 8.562, 15.094], [6.063, 0.976, 15.328]]}, "run_times": ["melt and quench of 2 cells with the learned potential PET-MAD, 64 runs (157 atoms): 2,881 to 5,072 s each on 4 vCPUs (AMD EPYC, Intel Xeon).", "r²SCAN relaxation, 128 runs (157 atoms): 194 to 1,286 s each on 16 vCPUs (AMD EPYC, Intel Xeon).", "HSE06 single point, 4 runs (157 atoms): 409 to 692 s each on 16 vCPUs (AMD EPYC)."]}